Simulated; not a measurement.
{"formula": "La2YScO6", "space_group": "P2_1/c", "property": "refractive index and optical absorption", "method": {"name": "r²SCAN by independent particles, moved to HSE06's gap, without excitons, local fields, phonons or spin–orbit coupling", "program": "dft", "known_error": "In our tests on 54 crystals with direct gaps over 1.2 eV, it missed the refractive index measured below the gap by 3% on average, while Abbe numbers were about a quarter too high, and absorption near the edge was often only half the measured."}, "notes": ["r²SCAN misplaces the f levels of La, so the transitions from or to them are unreliable.", "The onsets share the error of HSE06's gap. In our tests on 19 crystals other than halides to which it gave over 6 eV, HSE06 missed the measured gap, mostly an edge of absorption, by 0.65 eV on average, and was usually too narrow.", "The remaining notes are on the crystal's structure and ground state.", "The gap in r²SCAN is typically 20 to 30% too narrow, by our tests."], "structure": {"cell": {"a": 5.776, "b": 5.957, "c": 10.094, "beta": 124.6}, "sites": [["La", "4e", 0.264, 0.0488, 0.7496], ["Y", "2a", 0, 0, 0], ["Sc", "2d", 0.5, 0, 0.5], ["O", "4e", 0.1428, 0.0466, 0.2583], ["O", "4e", 0.266, 0.6915, 0.06], ["O", "4e", 0.374, 0.2056, 0.0631]], "relaxed_in": "r²SCAN", "starting_structure": "a calculated one from the Alexandria database"}, "values": {"refractive_index_at_long_wavelengths": 2.0, "electronic_permittivity": 4.01, "refractive_index_at_589_nm": 2.04, "refractive_index_at_589_nm_by_polarisation": {"perpendicular to the ab plane": 2.01, "along b": 2.04, "along a": 2.06}, "birefringence_at_long_wavelengths": 0.044, "birefringence_at_589_nm": 0.046, "abbe_number": 43, "onset_of_direct_absorption_at_1_per_μm_eV": 6.24, "onset_above_band_gap_eV": 0.14, "onset_of_direct_absorption_at_10_per_μm_eV": 6.52, "direct_absorption_at_589_nm_per_μm": 0, "efficiency_of_an_ideal_solar_cell_0.5_μm_thick_by_direct_absorption_percent": 0.0}, "ground_state": {"method": "r²SCAN", "program": "dft", "energy_above_hull_meV_per_atom": 21, "magnetic_order": "none"}, "notes_on_the_results": {"notes": ["Every transition is moved up by 1.36 eV, which makes the least direct gap 6.15 eV, as in HSE06. The band gap in HSE06 is 6.10 eV, and without phonons nothing is absorbed between the two.", "The transition across r²SCAN's least direct gap, at Γ, is weak: its Kane energy 2|p|²/m is 0.46 eV, as a mean over polarisations. That is summed over the 2 transitions within about 0.03 eV of the lowest. The first transition at that point whose mean Kane energy is 1 eV or more lies 0.54 eV higher.", "Some polarisation reaches 1 per μm at 6.17 eV, and at 6.36 eV all of them do, a spread of 0.19 eV. The first polarisation lies along b and the last along a, 90° apart.", "Up to 13 eV, the mean ε₂, smoothed, has peaks of 5.5 at 7.4 eV and 6.4 at 9.5 eV."]}, "run_times": {"this_property": ["HSE06 single point with band energies (20 atoms, 24 k-points, bands at 6 k-points): 28 s on 16 vCPUs (AMD EPYC).", "r²SCAN single point with independent-particle optics, 2 runs (20 atoms, 60 k-points): 42 s (1 k-point for the optics, 107 empty bands) and 13 min (129 empty bands) on 4 vCPUs (AMD EPYC).", "Together these used 61 vCPU-minutes."]}}